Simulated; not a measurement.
{"formula": "BaRhPdSn2", "space_group": "I-4m2", "property": "optical response and colour of a metal", "method": {"name": "r²SCAN", "program": "dft", "known_error": "In our tests on 21 metals, its reflectance near 633 nm missed the measured one by 4 percentage points in the median, but by 19 to 28 in copper, TiN and AuAl₂, and in an earlier test by 38 in VN."}, "notes": ["The spectrum is that of independent particles, without local fields or spin–orbit coupling. The free electrons' damping isn't calculated, but taken as 0.1 eV. The transitions between bands are smeared by 0.1 eV, and their lifetimes, which would smooth peaks and dips, are left out.", "A reflectance is a flat surface's at normal incidence, and the colour is that of its mirror reflection in daylight. They and ε are means over polarisations. The film is free-standing and has that mean ε, and the sunlight is AM1.5G. The sphere is far smaller than the wavelength, and a value for a range is a mean over photon energy. The dip is the lowest clear local minimum from 390 to 750 nm, and its place is only rough.", "The lowest plasmon is taken as the first energy at which ε₁ rises through zero with an ε₂ under 2, or under 5 if that zero is sharp. The strongest peak of energy loss can lie far higher. Over 8 eV ε₁ often grazes zero, so the plasmon can be many eV wide, and another zero could have counted. Its energy hasn't been tested against measurement."], "values": {"unscreened_plasma_energy_of_free_electrons_eV": 4.51, "least_unscreened_plasma_energy_over_polarisations_eV": 3.88, "polarisation_of_plasmon_and_onset": "across c", "lowest_plasmon_eV": 11.2, "interband_onset_eV": null, "reflectance_percent": {"450 nm": 41, "550 nm": 42, "633 nm": 40, "650 nm": 43}, "permittivity_at_633_nm": {"ε1": -0.56, "ε2": 8.0}, "dip_in_reflectance": {"wavelength_nm": 610, "reflectance_percent": 37}, "interband_ε2": {"0.5 eV": 42, "0.75 eV": 23, "1 eV": 15, "1.25 eV": 14, "1.5 eV": 10, "2 eV": 7.8, "3 eV": 7.7, "5 eV": 6.2}, "plasmonic_quality_−ε1/ε2_at_633_nm": 0.07, "colour_CIELAB": {"L*": 70, "a*": -3, "b*": 0, "C*": 3}, "sunlight_absorbed_by_an_opaque_piece_percent": 46, "daylight_through_a_10_nm_film_percent": 41, "width_of_hyperbolic_range_eV": 0.0, "absorption_of_a_small_sphere_in_water_um2_per_um3": {"400 to 700 nm": 25, "700 to 1350 nm": 10}, "mean_interband_ε2_from_800_to_2500_nm": 19}, "structure": {"cell": {"a": 4.687, "c": 11.39}, "sites": [["Ba", "2a", 0, 0, 0], ["Rh", "2c", 0, 0.5, 0.25], ["Pd", "2d", 0, 0.5, 0.75], ["Sn", "4e", 0, 0, 0.3564]], "relaxed_in": "r²SCAN", "starting_structure": "a calculated one from the Alexandria database"}, "ground_state": {"method": "r²SCAN", "program": "dft", "energy_above_hull_meV_per_atom": 42, "magnetic_order": "none"}, "notes_on_the_results": {"notes": ["The free electrons' plasma energy is 4.51 eV (4.8 across c and 3.9 along c). The plasmon is given for light polarised across c, where the crystal conducts best. That polarisation's ε₁ first rises through zero at 1.99 eV, but with an ε₂ of 8.7 that is too damped to count as a plasmon. The lowest zero that is sharp, or has little loss, is the plasmon at 11.20 eV.", "Up to 8 eV, the mean ε₂ of the transitions between bands has local peaks of 11 at 2.3 eV and 7.7 at 4.3 eV. For light polarised across c, the ε₂ of the transitions between bands is already over 1 at 0.3 eV, the lowest energy that is looked at, so no onset is given. A clear window, in which it stays under 1 just above the plasmon, is looked for only where the plasmon lies under 5 eV.", "At 633 nm, depending on the polarisation, it reflects 42% across c and 37% along c, a contrast of 5 points.", "Between 0.5 and 5 eV, a small sphere of it in water absorbs with its most prominent peak at 3.48 eV, where its cross-section for each volume is 47 μm² per μm³ and ε is −0.72 + 5.5i for the polarisation that absorbs most. By 5 eV that cross-section has risen further, to 57. The sphere's plasmon needs ε₁ near −3.5 and a small ε₂.", "From 2.58 eV to 3.61 eV, ε₁ is negative for one polarisation and positive for another, and that is the widest of several such stretches. But to count as hyperbolic it has to be larger in size than ε₂ in both, and no such range is 0.05 eV wide. Within that stretch it comes nearest at 3.12 eV, where ε is −1.6 + 7.5i across c and 1.8 + 7.0i along c."]}, "run_times": {"this_property": ["r²SCAN single point with independent-particle optics (5 atoms, 512 k-points, 90 bands, k·p interpolation between the k-points): 85 s on 4 vCPUs (Intel Xeon)."]}}